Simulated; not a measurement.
{"formula": "Y3PtN", "space_group": "Cmcm", "property": "magnetic ground state among collinear orders", "method": {"name": "r²SCAN", "program": "dft", "known_error": "On metals with no moment on V to Ni or in an f shell in our tests, it told rightly whether a magnet has a net moment or is an antiferromagnet in 4 of 7, gave moments to 7 of 18 that have no magnetic order, and made weak magnets' moments several times too large. Its competing phases and elements may have used any of our builds. Put on one zero, their energies agreed within 0.13 meV per atom in nine of ten, but about one magnetic run in fifty ended in another state."}, "notes": ["The moments are spins alone, and a site's is that within a sphere whose radius is about 0.4 of its atom's shortest bond.", "A label such as Y1 counts that element's sites, in the structure's order.", "The values with spin–orbit coupling rest on a further run, with no atom moved and the spins started along c. All the others leave it out.", "The polarisation is averaged over about 0.1 eV.", "r²SCAN can give a metal moments that are too large, or that the real one lacks, and can choose the wrong order."], "caution": "Some of these results are doubtful; see the notes after them.", "values": {"magnetic_order": "ferromagnetic", "kind_of_order_is_decided_in_this_method": false, "net_moment_μB_per_formula_unit": 0.4, "magnetisation_T": 0.045, "site_moments_μB": {"Y1": 0.06}, "spin_polarisation_at_fermi_level_percent": 41, "with_spin_orbit": {"net_spin_moment_μB_per_formula_unit": 0.31}, "without_it_on_the_same_k_points": {"net_spin_moment_μB_per_formula_unit": 0.26}, "list_of_orders": [{"order": "parallel spins", "energy_meV_per_magnetic_atom": 0}, {"order": "no moments", "energy_meV_per_magnetic_atom": 25}]}, "structure": {"cell": {"a": 3.626, "b": 12.434, "c": 9.211}, "sites": [["Y", "4c", 0, 0.0616, 0.25], ["Y", "8f", 0, 0.3712, 0.0605], ["Pt", "4c", 0, 0.7451, 0.25], ["N", "4a", 0, 0, 0]], "relaxed_in": "r²SCAN", "starting_structure": "a calculated one from the Alexandria database"}, "ground_state": {"method": "r²SCAN", "program": "dft", "energy_above_hull_meV_per_atom": 94}, "notes_on_the_results": {"notes": ["By their coarse meshes of k-points, the list's energies can be several meV off.", "The magnetic order is undecided, since no order with opposed spins was tried. The values are for parallel spins. The pairs that N bridges at over 140° are Y–N–Y at 4.85 Å (180°).", "This is the lowest state found from two collinear starts. The list's distances and energies, per magnetic atom, are from rougher runs with fewer k-points, on the structure relaxed from parallel spins. With the two compared states relaxed and with the full k-points, the best other state lies 23 meV per magnetic atom higher. Most of the moment lies outside the spheres of the atoms that count as magnetic, so these energies aren't couplings between those atoms' spins. The atoms that count as magnetic here are 1/3 of the Y.", "Its states at the Fermi level have no value with spin–orbit coupling, since the ground state and the further runs with it and without it don't all have the same net moment, which may or may not be the coupling's doing."]}}